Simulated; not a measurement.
{"formula": "MnPdCu4", "space_group": "C2/m", "property": "magnetic moments under pressure", "method": {"name": "r²SCAN, from cells of slightly less and more volume with the shape and atoms relaxed, at 0 K", "program": "dft", "known_error": "In our tests of r²SCAN on three strongly magnetic metals, the net moment's fall with pressure was within 12% of the measured one in two of them, but three times too small in YFe₂, and in 29 crystals whose d ln m/d ln V was 1 or more, another meta-GGA found no magnetic order in half, and typically differed by a factor of two in the rest."}, "notes": ["The remaining notes are on the crystal's structure and ground state.", "r²SCAN can give a metal moments that are too large, or that the real one lacks, and can choose the wrong order."], "values": {"log_moment_slope_with_log_volume": 0.24, "hydrostatic_bulk_modulus_GPa": 150}, "structure": {"cell": {"a": 8.373, "b": 3.652, "c": 5.239, "beta": 108.84}, "sites": [["Mn", "2a", 0, 0, 0], ["Pd", "2c", 0, 0, 0.5], ["Cu", "4i", 0.3291, 0, 0.1636], ["Cu", "4i", 0.3303, 0, 0.6669]], "relaxed_in": "r²SCAN", "starting_structure": "a calculated one from the Alexandria database"}, "ground_state": {"method": "r²SCAN", "program": "dft", "energy_above_hull_meV_per_atom": 77, "magnetic_order": "ferromagnetic"}, "notes_on_the_results": {"notes": ["With 2% less and more volume (steps of 0.02 in ln V), and the shape and atoms relaxed, in the same magnetic order, the pressure changes by +3.16 and −2.86 GPa, which is a bulk modulus of 150 GPa. Each 1% of volume changes a by 0.35%, b by 0.36% and c by 0.30%, and the angles too.", "The integral of the spin density's size, which is 0.82 μB per atom, changes by −0.50% when squeezed and by +0.48% when stretched, so d ln m/d ln V is 0.24. The net moment changes by −0.024 and +0.023 μB per formula unit."]}, "run_times": {"this_property": ["r²SCAN relaxation in a fixed cell, 7 runs (6 atoms, 1,280 k-points, spin-polarised): from 27 s (1 step) to 62 s (3 steps) on 16 vCPUs (Intel Xeon), summing to 5.3 min."]}}